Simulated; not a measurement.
{"formula": "C12H15NO6", "space_group": "P2_1", "property": "orbital make-up of the electronic states", "method": {"name": "r²SCAN+rVV10, with Löwdin's projections of the states", "program": "our DFT code", "known_error": "In our tests on 61 crystals, our DFT code and VASP agreed within 0.05 eV on a centre and 1 point on a share nine times in ten, but another choice of orbitals often changes a share by 10 to 60% of itself, and typically moves a centre by 0.1 eV, or by 0.3 for an early metal's d and 0.7 for a metal's p."}, "notes": ["Our DFT code projects the states on free atoms' orbitals, made orthogonal by Löwdin's method, and our own script averages over energy, so counts and shares are approximate.", "A shell's centre is the mean energy of the middle 80% of its filled states, over all its element's atoms, and its marks are the means around their 10% and 90% points. Its count includes its share of the bonds, so a formally empty shell has one too.", "What a shell has below the lowest energy that is counted, as in the 2s bands of N, O and F, is left out, so its count can be short.", "Energies are from the valence-band top, and states are counted down to −12 eV. A shell may have gaps between its marks, so its centre is a mean and needn't be a level. Weight in a distant band can pull a mark far out, and the centre too.", "The shares of the highest filled and the lowest empty state are means over any states that are degenerate with them. Those within 0.3 eV can differ, since a flatter band nearby can outweigh that state.", "The rest of the states lies in shells that aren't named, such as most elements' outer s, or in no orbital, as between the atoms.", "The remaining notes are on the crystal's structure and ground state.", "In a crystal of molecules, the gap in r²SCAN+rVV10 was typically 35 to 45% narrower than by G₀W₀ in our tests."], "values": {"filled_shells": {"C 2p": {"electrons_per_atom": 2.6, "centre_eV": -4.82, "lower_mark_eV": -8.8, "upper_mark_eV": -1.4}, "H 1s": {"electrons_per_atom": 0.6, "centre_eV": -5.15, "lower_mark_eV": -9.5, "upper_mark_eV": -2.5}, "O 2p": {"electrons_per_atom": 4.4, "centre_eV": -3.35, "lower_mark_eV": -7.2, "upper_mark_eV": -0.4}, "N 2p": {"electrons_per_atom": 3.7, "centre_eV": -5.04, "lower_mark_eV": -9.5, "upper_mark_eV": -0.4}}, "shares_within_0.3_eV_of_the_valence_band_top_percent": {"O 2p": 65, "C 2p": 18, "N 2p": 10, "H 1s": 3, "the rest": 4}, "shares_within_0.3_eV_of_the_conduction_band_bottom_percent": {"C 2p": 70, "O 2p": 25, "H 1s": 1, "the rest": 4}, "shares_of_the_highest_filled_state_percent": {"O 2p": 67, "C 2p": 20, "N 2p": 5, "H 1s": 3, "the rest": 4}, "shares_of_the_lowest_empty_state_percent": {"C 2p": 69, "O 2p": 26, "H 1s": 1, "the rest": 4}}, "structure": {"cell": {"a": 8.376, "b": 8.913, "c": 8.944, "beta": 114.55}, "sites": [["C", "2a", -0.0087, 0, 0.2712], ["C", "2a", 0.0116, 0.7425, 0.5875], ["C", "2a", 0.1076, 0.6112, 0.2604], ["C", "2a", 0.1084, 0.6125, 0.6832], ["C", "2a", 0.148, 0.3806, 0.1519], ["C", "2a", 0.1622, 0.2538, 0.464], ["C", "2a", 0.1646, 0.0125, 0.3207], ["C", "2a", 0.2694, 0.1396, 0.4239], ["C", "2a", 0.2852, 0.2612, 0.1689], ["C", "2a", 0.3855, 0.2102, 0.3472], ["C", "2a", 0.4161, 0.2735, 0.9709], ["C", "2a", 0.4328, 0.8258, 0.0639], ["H", "2a", -0.0054, 0.5634, 0.2737], ["H", "2a", 0.0819, 0.4051, 0.8006], ["H", "2a", 0.0634, 0.6782, 0.1484], ["H", "2a", 0.0881, 0.8262, 0.5581], ["H", "2a", 0.1865, 0.6778, 0.3676], ["H", "2a", 0.235, 0.3467, 0.5411], ["H", "2a", 0.2166, 0.168, 0.0891], ["H", "2a", 0.2386, 0.9284, 0.288], ["H", "2a", 0.3126, 0.0879, 0.7422], ["H", "2a", 0.3284, 0.8782, 0.9587], ["H", "2a", 0.38, 0.7302, 0.105], ["H", "2a", 0.4562, 0.3055, 0.4226], ["H", "2a", 0.4842, 0.9069, 0.1645], ["H", "2a", 0.4821, 0.1265, 0.3502], ["H", "2a", 0.5134, 0.3819, 0.1922], ["O", "2a", -0.0057, 0.3736, 0.0589], ["O", "2a", 0.2225, 0.4935, 0.2547], ["O", "2a", 0.2664, 0.5963, 0.72], ["O", "2a", 0.2974, 0.1929, 0.8725], ["O", "2a", 0.3149, 0.0061, 0.6644], ["O", "2a", 0.4025, 0.0809, 0.5758], ["N", "2a", 0.4114, 0.3197, 0.1113]], "relaxed_in": "r²SCAN+rVV10", "starting_structure": "a measured one from the Crystallography Open Database"}, "ground_state": {"method": "r²SCAN+rVV10", "program": "our DFT code", "energy_above_hull_meV_per_atom": 304, "magnetic_order": "none"}, "run_times": {"this_property": ["Our DFT code, r²SCAN+rVV10 single point with density of states (68 atoms, 36 k-points, 392-point k-mesh for the density of states): 2.6 min on 16 vCPUs (AMD EPYC)."]}}